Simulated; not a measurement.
{"formula": "SrCoSb2", "space_group": "P2_1/m", "property": "plasma frequency and Fermi velocity", "method": {"name": "r²SCAN+rVV10", "program": "The DFT code and BoltzTraP2 26.3.1", "known_error": "In our tests on 28 metals, its plasma frequencies missed the measured ones by 13% in the median and were mostly too high, most of all in the magnets Fe and FeSn, at 1.7 and 2.6 times the measured."}, "notes": ["BoltzTraP2 interpolated the bands from 376 irreducible k-points. The sums over the Fermi surface are at 300 K, without spin–orbit coupling. The plasma frequency is Drude's, unscreened. All electrons are taken to have one mean free path λ, which isn't calculated. Correlations that make electrons heavier are left out.", "These are the figures of the magnetic order that is given, and can change much with that order.", "The remaining notes are on the crystal's structure and ground state.", "r²SCAN puts the magnetic metals Cr, Fe and Co too low in energy beside many of their compounds, so one that has been made can seem unstable, most of all where that element is among its competing phases.", "A non-collinear magnetic order, of which none was calculated, may be lower.", "r²SCAN+rVV10 can give a metal moments that are too large, or that the real one lacks, and can choose the wrong order."], "caution": "The crystal's structure or ground state is in some doubt; see the notes after the results.", "structure": {"cell": {"a": 4.426, "b": 4.375, "c": 10.648, "beta": 91.75}, "sites": [["Sr", "2e", 0.2434, 0.25, 0.2514], ["Co", "2e", 0.7241, 0.25, 0.4993], ["Sb", "2e", 0.2417, 0.25, 0.6217], ["Sb", "2e", 0.7191, 0.25, 0.0025]], "relaxed_in": "r²SCAN+rVV10", "starting_structure": "a calculated one from the Alexandria database"}, "values": {"plasma_frequency_eV": 2.3, "rms_fermi_velocity_1e5_m_per_s": 3.83, "resistivity_times_mean_free_path_1e-16_ohm_m2": 39.1, "lowest_plasma_frequency_eV": 1.06, "highest_plasma_frequency_eV": 3.55, "resistivity_times_mean_free_path_along_best_axis_1e-16_ohm_m2": 17.2, "resistivity_times_mean_free_path_along_worst_axis_1e-16_ohm_m2": 136}, "ground_state": {"method": "r²SCAN+rVV10", "program": "dft", "energy_above_hull_meV_per_atom": 102, "magnetic_order": "antiferromagnetic"}, "notes_on_the_results": {"notes": ["The plasma frequency is 3.55 eV along b, 1.46 at 14° from the normal to the bc plane and 1.06 at 14° from c, with a root mean square of 2.30. On their own k-mesh, these sums have 0.36 states per eV and atom at the Fermi level.", "The resistivity times λ is 17.2 × 10⁻¹⁶ Ω m² along b, 87.2 at 31° from the normal to the bc plane and 136 at 9° from [10−1], with a harmonic mean of 39.1.", "The remaining notes are on the crystal's structure and ground state.", "The crystal's relaxation began in space group P4/nmm with 8 atoms in the primitive cell, and didn't keep that symmetry.", "Against the structure on which the magnetic orders were first compared, the lowest one's relaxation strains the crystal by up to 2.4% and shifts atoms by up to 0.14 Å."]}, "run_times": {"this_property": ["r²SCAN+rVV10 single point with band energies, 5 runs (16 atoms, 256 k-points, spin-polarised): from 90 s (bands at 55 k-points) to 7.3 min (bands at 320 k-points) on 16 vCPUs (Intel Xeon), summing to 19 min.", "BoltzTraP2, band interpolation and Boltzmann transport, 3 runs (16 atoms): from 4 s (18 bands, 55 irreducible k-points) to 7 s (20 bands, 376 irreducible k-points) on 4 vCPUs (AMD EPYC), summing to 15 s.", "Together these used 5.2 vCPU-hours."]}}